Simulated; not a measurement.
{"formula": "MgMn2Si4O12", "space_group": "C2", "property": "effective masses", "method": {"name": "r²SCAN+U without spin–orbit coupling or phonons, as the bare bands' conductivity masses, averaged over each edge's carriers at 300 K", "program": "The DFT code and BoltzTraP2 26.3.1"}, "notes": ["A carrier's mass is the harmonic mean over directions.", "The distance to the next band is the least at one k-point, among the states within 0.1 eV of the edge.", "A density-of-states mass is that of one band with both spins which would hold as many carriers.", "The moments are held in their order, which a real crystal may have lost at 300 K. Another order, even of nearly the same energy, can halve or double a heavy mass.", "Values are capped at 50 mₑ. A heavier mass is only rough, and the interpolation's noise can make it far too light.", "These masses can depend strongly on the U, and with the same U two codes differed by a quarter in one of our tests. Real carriers in such a crystal may hop as small polarons, which are left out.", "Coordinates of k are in the reciprocal axes of the conventional cell.", "The remaining notes are on the crystal's structure and ground state.", "In our tests on oxides, the gap in r²SCAN with a U missed measured ones by 0.5 eV on average, and was about as often too wide as too narrow.", "r²SCAN+U can choose the wrong magnetic order, or give one to a crystal that really has none."], "caution": "Some of these results are doubtful; see the notes after them.", "structure": {"cell": {"a": 9.511, "b": 8.487, "c": 5.39, "beta": 108.12}, "sites": [["Mg", "2a", 0, -0.0006, 0], ["Mn", "2a", 0, 0.3727, 0], ["Mn", "2b", 0, 0.1908, 0.5], ["Si", "4c", 0.1986, 0.6876, 0.9718], ["Si", "4c", 0.2007, 0.8644, 0.4788], ["O", "4c", 0.1197, 0.1887, 0.9275], ["O", "4c", 0.1215, 0.0347, 0.4082], ["O", "4c", 0.1213, 0.3521, 0.4207], ["O", "4c", 0.1379, 0.7788, 0.6935], ["O", "4c", 0.1392, 0.7923, 0.1771], ["O", "4c", 0.1436, 0.5108, 0.9632]], "relaxed_in": "r²SCAN+U (U = 1.7 eV on Mn)", "starting_structure": "a calculated one from the Materials Project"}, "values": {"electron_mass_mₑ": 1.3, "electron_masses_by_direction_mₑ": {"along a": 0.8, "along b": 1.0, "normal to the ab plane": "over 50"}, "electron_density_of_states_mass_mₑ": 2.0, "effective_density_of_conduction_states_at_300_K_per_cm3": 7.3e+19, "conduction_bottom_at": "zone-boundary point k = (0, 0, 0.5)", "distance_to_the_next_conduction_band_of_its_spin_eV": 2.27, "distance_to_the_conduction_bottom_of_the_other_spin_eV": 0.33, "hole_mass_mₑ": 4.3, "hole_masses_by_direction_mₑ": {"at 5° from the normal to the bc plane": 2.8, "along b": 3.9, "at 5° from c": 12}, "hole_density_of_states_mass_mₑ": 3.8, "effective_density_of_valence_states_at_300_K_per_cm3": 1.9e+20, "valence_top_at": "near k = (0.99, 0, −0.23)", "distance_to_the_next_valence_band_of_its_spin_eV": 0.88, "distance_to_the_valence_top_of_the_other_spin_eV": 0.29}, "ground_state": {"method": "r²SCAN+U", "program": "dft", "energy_above_hull_meV_per_atom": 59, "magnetic_order": "ferrimagnetic"}, "notes_on_the_results": {"notes": ["Electrons, whose edge lies at the zone-boundary point k = (0, 0, 0.5): 0.80 mₑ along a, 1.00 along b and 490 normal to the ab plane, with a harmonic mean of 1.33. Their density-of-states mass, that of one band with both spins which would hold as many carriers as all their valleys do, is 2.03 mₑ. At the edge's own wavevector, the next band of its spin lies 2.38 eV higher. Among the states within 0.1 eV of the edge, that vertical distance falls to about 2.27 eV. The other spin's edge lies about 0.33 eV higher.", "The gap of these bands, 1.38 eV, is well under HSE06's, 2.99, but HSE06 can overstate the gaps of such compounds, so either may be the nearer.", "The remaining notes are on the crystal's structure and ground state.", "Learned potentials relaxed some other structures of this formula and put them higher, and DFT didn't calculate them, so one may still be lower.", "In rougher runs, whose k-points may differ, another magnetic order lies only 2.3 meV per Mn above the one that is given, and has a gap in r²SCAN+U that is about 0.5 eV wider."], "on_the_method": {"known_error": "We have no test on magnets or on bands as narrow as its holes', whose masses depend strongly on the functional and the U, and whose real carriers often hop as small polarons."}}, "run_times": {"this_property": ["r²SCAN+U single point with band energies, 6 runs (19 atoms, 196 k-points, spin-polarised): from 19 s (bands at 1 k-point) to 74 s (bands at 320 k-points) on 16 vCPUs (AMD EPYC), summing to 5.5 min.", "BoltzTraP2, band interpolation and Boltzmann transport (19 atoms, 4 bands, 600 irreducible k-points): 7 s on 4 vCPUs (AMD EPYC).", "Together these used 88 vCPU-minutes."]}}